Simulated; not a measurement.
{"formula": "Li(H2SeO3)(HSeO3)", "space_group": "Pc", "property": "relaxed structure and formation energy", "method": {"name": "r²SCAN", "program": "dft", "known_error": "On oxides and halides in our tests, it missed measured formation enthalpies by 0.07 eV per atom and volumes by 1% on average. Its competing phases and elements may have used any of our builds. Put on one zero, their energies agreed within 0.13 meV per atom in nine of ten, but about one magnetic run in fifty ended in another state."}, "notes": ["A learned potential took the relaxation's first steps, and DFT finished it. No distortion of lower symmetry was looked for, except any that an order of spins or orbitals brings, so the crystal may be unstable against one.", "The hull is built from a list of measured and predicted phases of these elements, in the same method. Most of those were relaxed by a learned potential and then loosely by DFT, which in a few left the potential's cell as it was.", "The formation energy leaves out zero-point energy, which matters with so much hydrogen.", "A label such as H1 counts that element's sites, in the structure's order.", "The formation energy is relative to bcc Li, H₂ molecules, trigonal Se and O₂ molecules.", "Our list of phases has no other structure of this formula, so none was compared.", "The gap in r²SCAN is typically 20 to 30% too narrow, by our tests."], "structure": {"cell": {"a": 5.46, "b": 7.935, "c": 7.137, "beta": 122.91}, "sites": [["Li", "2a", 0, 0.2395, 0], ["H", "2a", 0.0072, 0.392, 0.6063], ["H", "2a", 0.4996, 0.2269, 0.5605], ["H", "2a", 0.9039, 0.1485, 0.3317], ["Se", "2a", 0.33, 0.1008, 0.7752], ["Se", "2a", 0.6149, 0.3935, 0.2282], ["O", "2a", 0.0764, 0.0247, 0.5226], ["O", "2a", 0.171, 0.2724, 0.8038], ["O", "2a", 0.4164, 0.2904, 0.3009], ["O", "2a", 0.5792, 0.2045, 0.7204], ["O", "2a", 0.8094, 0.2291, 0.1973], ["O", "2a", 0.9015, 0.4801, 0.4811]], "relaxed_in": "r²SCAN", "before_relaxation": {"source": "a measured one, of the deuterated compound, from the Crystallography Open Database", "space_group": "Pc", "cell": {"a": 5.447, "b": 7.903, "c": 7.148, "beta": 122.41}, "sites": [["Li", "2a", 0, 0.2433, 0], ["H", "2a", 0.0133, 0.3876, 0.6077], ["H", "2a", 0.4988, 0.2275, 0.5542], ["H", "2a", 0.9005, 0.1484, 0.3247], ["Se", "2a", 0.3295, 0.1008, 0.7674], ["Se", "2a", 0.6189, 0.3946, 0.2291], ["O", "2a", 0.0779, 0.0248, 0.519], ["O", "2a", 0.1717, 0.2737, 0.7975], ["O", "2a", 0.4168, 0.2912, 0.299], ["O", "2a", 0.5755, 0.2012, 0.7121], ["O", "2a", 0.8042, 0.2299, 0.1921], ["O", "2a", 0.9005, 0.4781, 0.4757]]}}, "values": {"formation_energy_eV_per_atom": -1.099, "energy_above_hull_meV_per_atom": 0, "cohesive_energy_eV_per_atom": 3.66, "band_gap_eV": 4.8, "gap_is_direct": false, "least_direct_gap_eV": 4.89, "density_g_per_cm3": 3.38, "volume_Å3_per_atom": 10.82, "magnetic_order": "none", "dimensions_of_bonding": 3, "is_polar": true, "nearest_neighbours_Å": {"H–O": 0.99, "Se–O": 1.65, "Li–O": 2.08}, "neighbours": {"Li": "6 O at 2.08 to 2.28 Å [LiO₆ octahedron, angles 84 to 93°]", "H1, H2 and H3": "1 O at 0.99 to 1.03 Å, facing 1 O at 1.52 to 1.73 Å (O–H···O 169 to 176°)", "Se1 and Se2": "3 O at 1.65 to 1.81 Å [SeO₃ trigonal pyramid]", "O1 and O2": "1 H at 1.52 Å (bonded to another atom), 1 Se at 1.68 to 1.69 Å and 1 Li at 2.08 to 2.13 Å", "O3": "1 Se at 1.65 Å and 1 Li at 2.15 Å", "O4, O5 and O6": "1 H at 0.99 to 1.03 Å, 1 Se at 1.76 to 1.81 Å and 1 Li at 2.09 to 2.28 Å"}, "lowest_mixture_of_other_formulas": [{"formula": "H2SeO3", "space_group": "P2_12_12_1", "share_of_atoms": 0.5, "formation_energy_eV_per_atom": -0.882, "structure_is_from": "the Materials Project"}, {"formula": "LiHSeO3", "space_group": "P2_12_12_1", "share_of_atoms": 0.5, "formation_energy_eV_per_atom": -1.309, "structure_is_from": "the Materials Project"}], "energy_above_that_mixture_meV_per_atom": -3}, "measured": ["Measured at an unlisted temperature: a = 5.447 Å, b = 7.903 Å, c = 7.148 Å and β = 122.41° (Liminga and Tellgren, Acta Crystallographica B 38, 1551, 1982; COD 2107041). That crystal had deuterium in place of hydrogen. The relaxed volume is 0.1% smaller. In the measured cell, the relaxed fractional coordinates put every atom within 0.05 Å of its measured place.", "Measured: density 3.391 g/cm³.", "Measured: formation enthalpy -1371.7 kJ/mol (single crystal, 298.15 K, solution calorimetry).", "Measured: optical gap 4.9 eV (single crystal, 293 K, optical absorption edge).", "Measured: optical gap 4.9 eV (single crystal, 298 K, approximate value, optical absorption edge).", "Measured: volume 10.77 Å³/atom (diffraction).", "Measured: volume 10.82 Å³/atom (diffraction)."], "notes_on_the_results": {"notes": ["Through its 6 O, Li shares corners with 6 Se. Through its 3 O, each Se shares corners with 3 Li.", "The relaxed crystal is itself among the listed phases, one from the Materials Project, and the Materials Project or the COD lists a sample in its space group.", "No moments survive from a start with parallel spins.", "The band gap is indirect, from the zone-boundary point k = (0.5, 0, 0) to the zone-boundary point k = (0.5, 0.5, 0). The least direct gap lies at a point near k = (0.5, 0.33, 0). Here k is in the reciprocal axes of the conventional cell."]}, "run_times": {"relaxation_and_ground_state": ["The learned potential PET-MAD, first guess at the structure, which DFT may not use (24 atoms): 11 s on 4 vCPUs (Intel Xeon).", "r²SCAN single point (24 atoms, 40 k-points, spin-polarised): 19 s on 4 vCPUs (AMD EPYC).", "r²SCAN single point (24 atoms, 144 k-points): 19 s on 16 vCPUs (Intel Xeon).", "r²SCAN relaxation (24 atoms, 40 k-points, 6 steps): 8 s on 16 vCPUs (AMD EPYC).", "r²SCAN single point with band energies, 3 runs (24 atoms, 40 k-points): from 7 s (bands at 37 k-points) to 22 s (bands at 109 k-points) on 16 vCPUs, summing to 38 s.", "Together these used 19 vCPU-minutes."]}}